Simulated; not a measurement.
{"formula": "MnH2I5", "space_group": "P1", "property": "magnetic ground state among collinear orders", "method": {"name": "r²SCAN+U+rVV10 (U = 1.7 eV on Mn)", "program": "dft", "known_error": "On oxides and halides with a U in our tests, it told rightly whether a magnet has a net moment or is an antiferromagnet in 158 of 184, missed measured ordered moments by 0.3 μB on average, and gave an order to 10 of 11 that really have none. Its competing phases and elements may have used any of our builds. Put on one zero, their energies agreed within 0.13 meV per atom in nine of ten, but about one magnetic run in fifty ended in another state."}, "notes": ["The moments are spins alone, and a site's is that within a sphere whose radius is about 0.4 of its atom's shortest bond.", "A label such as I3 counts that element's sites, in the structure's order.", "The values with spin–orbit coupling rest on a further run, with no atom moved and the spins started along c. All the others leave it out.", "The ground state's two gaps alone don't show whether spin–orbit coupling has inverted the bands.", "In our tests on five chlorides and bromides, the gap in r²SCAN with a U was up to 1.5 eV too narrow.", "With spin–orbit coupling a gap in r²SCAN+U+rVV10 is usually too narrow, unless the bands are inverted, so it needn't be nearer the real one than the gap without."], "caution": "Some of these results are doubtful; see the notes after them.", "values": {"magnetic_order": "antiferromagnetic", "kind_of_order_is_decided_in_this_method": true, "net_moment_μB_per_formula_unit": 0.0, "site_moments_μB": {"Mn": [4.46, -4.46], "I3": [0.21, -0.21], "I4": [0.12, -0.12], "I5": [0.03, -0.03]}, "with_spin_orbit": {"sizes_of_spin_moments_μB": {"Mn": 4.47, "I": {"from": 0.0, "to": 0.19}}}, "without_it_on_the_same_k_points": {"sizes_of_spin_moments_μB": {"Mn": 4.46, "I": {"from": 0.0, "to": 0.21}}}, "list_of_orders": [{"order": "the ground state's order (spins opposed in all of the Mn–Mn pairs at 6.27 Å, none at 6.75 Å and none at 7.11 Å)", "energy_meV_per_magnetic_atom": -5.6}, {"order": "spins opposed in none of the Mn–Mn pairs at 6.27 Å, all at 6.75 Å and all at 7.11 Å", "energy_meV_per_magnetic_atom": -2.8}, {"order": "parallel spins", "energy_meV_per_magnetic_atom": 0}, {"order": "spins opposed in none of the Mn–Mn pairs at 6.27 Å, none at 6.75 Å and all at 7.11 Å", "energy_meV_per_magnetic_atom": 0.1}]}, "structure": {"cell": {"a": 6.268, "b": 6.754, "c": 7.111, "alpha": 78.05, "beta": 67.07, "gamma": 63.3}, "sites": [["Mn", "1a", 0, 0, 0], ["H", "1a", 0.0602, 0.0306, 0.4987], ["H", "1a", 0.5195, 0.4981, 0.9728], ["I", "1a", 0.1362, 0.1994, 0.6041], ["I", "1a", 0.3537, 0.5766, 0.8067], ["I", "1a", 0.5755, 0.9547, 0.0019], ["I", "1a", 0.7437, 0.4187, 0.1744], ["I", "1a", 0.959, 0.8343, 0.392]], "relaxed_in": "r²SCAN+U+rVV10 (U = 1.7 eV on Mn)", "starting_structure": "a calculated one from the Alexandria database"}, "ground_state": {"method": "r²SCAN+U+rVV10", "program": "dft", "energy_above_hull_meV_per_atom": 111}, "notes_on_the_results": {"notes": ["By their coarse meshes of k-points, the list's energies can be several meV off.", "The crystal's relaxation began in space group I4 with 8 atoms in the primitive cell, and didn't keep that symmetry.", "Spins are opposed in all of the Mn–Mn pairs at 6.27 Å and in none at 6.75 Å. The spins form alternating (100) layers, 5.3 Å apart. The pairs that I bridges at over 140° are Mn–I–Mn at 6.27 Å (170°), all opposed. With its spins parallel, the net moment is 4.00 μB per formula unit, which counts the spin outside the spheres too.", "This is the lowest state found from 22 collinear starts. The list's distances and energies, per Mn, are from rougher runs with fewer k-points, on one structure close to the final one. With the two compared states relaxed and with the full k-points, this state lies 2.8 meV per Mn below parallel spins. The list leaves out further states, from +0.2 up.", "The starting structure's symmetry leaves electrons in a partly filled degenerate level, which this order's lower symmetry splits. Parallel spins weren't found with the same distortion, so the small difference between the two may hold more than a coupling of the spins.", "The electrons with a U may settle in several states, and this is the lowest that a search found in this cell."]}}